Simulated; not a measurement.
{"formula": "LiSr2Nb3O10", "space_group": "C2", "property": "spin–orbit splittings at the band edges", "method": {"name": "r²SCAN with spin–orbit coupling", "program": "dft", "known_error": "In our tests on 11 semiconductors with no atom heavier than tellurium, r²SCAN's split-off energies were typically 5% under the measured ones (in Carrier and Wei, arXiv:cond-mat/0403409), while its gaps are usually too narrow, and its spin splittings have had only one test against measurement (Sakano et al., arXiv:1205.3005)."}, "notes": ["The bands, and so the gap, were made self-consistent with spin–orbit coupling, with no atom moved.", "Coordinates of k are in the reciprocal axes of the conventional cell.", "The remaining notes are on the crystal's structure and ground state.", "The gap in r²SCAN is typically 20 to 30% too narrow, by our tests."], "structure": {"cell": {"a": 5.556, "b": 5.557, "c": 14.14, "beta": 101.33}, "sites": [["Li", "2a", 0, 0, 0], ["Sr", "4c", 0.0802, 0.7516, 0.6604], ["Nb", "2b", 0, 0.2514, 0.5], ["Nb", "4c", 0.1575, 0.2503, 0.815], ["O", "4c", 0.0703, 0.2485, 0.6408], ["O", "4c", 0.1067, 1, 0.2133], ["O", "4c", 0.1082, 0.5, 0.2167], ["O", "4c", 0.221, 0.25, 0.9422], ["O", "4c", 0.2465, 0.9938, 0.4996]], "relaxed_in": "r²SCAN", "starting_structure": "a calculated one from the Materials Project"}, "values": {"r²SCAN_gap_without_the_coupling_eV": 2.04, "r²SCAN_gap_with_the_coupling_eV": 2.04, "valence_top_at": "near k = (1, 0, −0.46)", "conduction_bottom_at": "Γ", "valence_spin_splitting_meV": 2, "valence_spin_splitting_coefficient_α_eV_Å": "under 0.05", "conduction_spin_splitting_meV": 0, "conduction_spin_splitting_coefficient_α_eV_Å": 0.08}, "ground_state": {"method": "r²SCAN", "program": "dft", "energy_above_hull_meV_per_atom": 38, "magnetic_order": "none"}, "notes_on_the_results": {"notes": ["Without the coupling, neither edge is a threefold level that lies clear of the other bands, so no split-off energy is given.", "Spins at the valence edge: the band's two branches lie 1.6 meV apart. The edge lies 0.019 Å⁻¹ from the zone-boundary point k = (1, 0, −0.5), where time reversal makes them meet, and under 1 meV higher than the band there. Near that point they have no splitting that is linear in k, or one with a coefficient under 0.05 eV Å. The fit gives about 0.041, which is too small to be resolved here.", "Spins at the conduction edge: the band's two branches lie within 1 meV of each other. Near Γ they part by 2αk, with a linear coefficient α of 0.08 eV Å along [1 0 0] and next to nothing across it. The spins keep mostly to one axis, along [1 0 2]. Their component along it makes up 100% of their squared length, with each direction of k weighted by its splitting squared. Rashba's pattern makes up 50% of the spins' squared length, with the same weights.", "The remaining notes are on the crystal's structure and ground state.", "The crystal's structure is within 0.1 Å of space group I-4m2."]}, "run_times": {"this_property": ["r²SCAN+SOC single point with band energies (16 atoms, 48 k-points, with a search for the band edges over many further k-points): 83 s on 16 vCPUs (Intel Xeon)."]}}